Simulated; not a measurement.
{"film": "ZrSi2", "face": "ZrSi₂(021)", "precursor": "ZrCl4", "co_reactants": ["SiH2Cl2"], "about": "A calculated cycle of thermal atomic layer deposition (ALD), in growth on one face of the film itself, so it says nothing of nucleation on another material. Its values are calculated, and use a measurement only where they say so. The precursor and the process may never have been tried, and volatility wasn't calculated. * marks an adsorbed species, (g) a gas and (s) a solid. Formulas show which atoms are joined, and no multiple bonds.", "caveat": "In rev-vdW-DF2's tests of this slab with Cl, CO and an adatom, a finer k-mesh than the energies' moved an energy of adsorption by up to 0.02 eV (1.3%), a wider cell (where the site was the same) by 0.03 eV (2.3%), and more held layers by 0.10 eV (7.1%), where the percentages are of those energies' mean size. By rev-vdW-DF2's static energies this ending would take up more Si even at the film's Si-poor limit, so a lone fragment here binds to a face that would probably be partly covered.", "series": ["Thermal ALD on ZrSi₂(021) with SiH2Cl2, in which the metal's precursor changes", "Thermal ALD on ZrSi₂(021) from ZrCl4, in which the co-reactant changes", "Thermal ALD from ZrCl4 and SiH2Cl2, in which the film or its face changes"], "conditions": "ZrCl4 at 10 Pa for 2 s, then SiH2Cl2 at 100 Pa for 10 s, each followed by 5 s in vacuum.", "method": {"slab": "The slab was cut from the crystal at rev-vdW-DF2's lattice (a = 3.698, b = 14.789, c = 3.674 Å), and is 8.9 Å thick, with its lowest 56% of atoms held and Si outermost. In rev-vdW-DF2 it had the lowest surface energy, by only 2.8%, of 36 endings of 9 low-index faces that aren't polar, each in its smallest cell, at chemical potentials midway between those of the film's equilibria with its two neighbouring solids.", "dft": "Plane-wave PAW DFT in our DFT code. Each adsorbed fragment and each step was calculated alone on a slab about 11 to 14 Å wide. Learned potentials proposed poses and paths, and rev-vdW-DF2 gave the structures and the adsorbates' harmonic vibrations. r²SCAN+rVV10, optB88-vdW and RPBE are single points on those. optB88-vdW is close kin to rev-vdW-DF2, so their agreement shows little. RPBE has no dispersion, and can leave a molecule unbound on those structures, which acts as a false barrier to its landing, so its kinetics means little for bulky precursors.", "network": "The steps were listed by rule: the loss of each ligand, the scissions of small fragments, chosen transfers of H and of ligands, and the ways to volatile products. A step outside that list may be faster. A metal complex or silane that any of our cycles doses is taken only in the pose in which it lands, even where a step makes it on the face. Some have a form that is lower by 0.2 to about 2 eV, so such a step can be far too slow.", "rates": "Harmonic transition-state theory, on the adsorbates' own modes less a saddle's lowest, with those under 50 cm⁻¹ raised to that, and ideal gases with their full entropy. There's no tunnelling, and equivalent paths count once. Diffusion and a molecule's landing in its adsorbed state are assumed to have no barrier. An atom joins or leaves a solid, with no barrier, as a bare adatom. On a flat face a lone one usually lies well above the solid, so the last ligand may leave more easily at a real step or island. A metal atom can also do so with one of the face's O, as at a kink, and in a further run with one halogen. Either can give etching, which may or may not be real. Where DFT's layers of a compound film's own elements, or of Al or Zn, gather into islands, atoms also pass straight between those and the solids, which can speed etching as well as growth, though a step's values are a lone adatom's. Other atoms first have to leave theirs.", "simulation": "Our own mean-field rate equations, with 15 sites a nm² and nothing fitted to measurements, ran from the clean face for up to 100 cycles. Residues can go on building up for thousands, so even a growth that isn't marked as still changing may later fall, or stop. By-products never return, one with a metal, Si or B but no C or H leaves no faster than its vapour pressure in that functional allows (where it isn't also a reactant, and the calculated solids and 100 Pa of O2 can make it up; RPBE's is often many powers of ten above the others', and can give false etching), and the face keeps its structure. In a cycle, residues stay on top and block the face, and a solid that their chemical potentials favour is only noted. The precursor was also run by itself, on the steps that all its cycles on this face share, and once more with its metal's carbides, nitrides, oxides and phosphides free to grow and one atomic layer of the film within reach. Any carbon of its own can also become graphite, with no barrier, in a third such run, and in no other. In those three its own O, and its N except on a nitride, are crowded as its other fragments are. No other solid has a surface of its own, so the model can miss the growth of an oxide that ends a real window. The cycles ended sooner only where they repeated exactly, or were very slow to integrate. Any others are marked as still changing if their deposit varied by over 5% plus 0.005 atoms a nm² in the last 30, unless they swing. A swing's mean can depend on the time steps. The metal and each calculated compound of the film's two elements can grow, with no barrier to nucleation or to mixing, though a bare metal atom reaches a compound only through its pure solid, and one atomic layer of the earlier film can react in each cycle, or in the whole of a reactant's run by itself. Many windows rest on that depth. Si or B that nothing takes up stays adsorbed, so its dose limits itself by assumption. Bare foreign adatoms that are under 1e-20 a site name no solid, unless the face also holds islands of them, or bare carbon chains.", "crowding": "A fragment's binding weakens as in DFT's layers of it, or of one with the same two or more atoms other than H, and steeply beyond the densest, which a small cell can make too sharp for a large ligand. Any other, and NH3, is raised by the layer's spreading pressure times its van der Waals footprint, and if it's volatile by at most its binding. Any attraction in DFT's layers is left out, unless single atoms gather into islands. A gas with a calculated vapour pressure counts as volatile above 1e-4 Pa, a sharp switch that can itself start or stop the growth. Only this cycle's own layers lend their curves, so another cycle on this face may crowd the same fragment differently. A molecule that may lie on top of the layer takes almost no room, so one that evaporates slowly can pile up past a layer. A metal complex's saddle is raised as its reactants are, and any other by the mean of its two sides. There are no hydrogen bonds between unlike species, so NH3 and H2O are hindered too much. In 5678 of our rev-vdW-DF2 calculations of a fragment or a saddle in a layer of another, made after this rule was chosen, the mean rise was 0.52 eV, and 0.80 eV by this rule, whose mean error was 0.50 eV (77% of the rises' mean size). 40% of those layers were of O, CO, Cl or F, and 75% on pure metals. A full layer can jam, since a step's products need their whole size in it, which can give a false lack of growth. Growth can be very sensitive to those sizes: making one residue 7% smaller cut one cycle's a hundredfold, and giving fragments that differ only in H their own sizes, in place of one, moved some onsets by over 200 K, in several functionals alike. The model also assumes that H crowds only H, that bare metal atoms crowd only each other, that a co-reactant's own O, N, halogen, Si, B, Al or Zn species crowd only each other (but for O beside a halide or oxide precursor), and that all the rest crowd each other. In DFT's layers those groups do crowd each other. The assumption stands in for a real layer's defects and for reactions on top of it, so the groups' amounts can add up to more than a real face holds. One further run has a single group."}, "checks_against_measurements": ["This model missed our pass mark against published processes (70% of each outcome right, and temperatures within 50 K, better than guessing their median and 75% in order). So did an earlier version, whose cases guided its changes. It ran at its own doses, on flat faces, and is fitted to no case, but wasn't built blind to any. Growth counted, self-limited or not, at any temperature that the paper tried, unless one foreign solid stayed favoured. The figures are rev-vdW-DF2's. Its new cases are too few for a pass. Of 6 processes that grew the metal, it grew it in 3, but all of those are just old cases with one more dose. In 6 that grew an oxide or a nitride, it grew no metal, but nothing else either. For 7 precursors, its temperatures of decomposition were a mean 219 K from the published ones (42% of the absolute temperature; +162 K with its sign), or 120 K (23%; +40 K) if their carbon can become graphite, against 85 K for guessing their median. Many of the published ones are only upper bounds, and one is disputed. On the old cases, which are no test of the changes, it grew the metal in 19 of the 24 that did (RPBE in 4, and rev-vdW-DF2 in 2 if every adsorbate crowds every other), and wrongly in 3 of the 11 that didn't. It was off by 78 K (16%; +58 K) in 18 lowest reported temperatures of growth, against 47 K for guessing, and by 267 K (50%; +255 K) in 8 of decomposition, or 126 K (24%; +37 K) with graphite, against 86 K. Temperatures outside 50 to 650 °C count as those ends, and without graphite 9 of the 15 precursors didn't decompose below 650 °C. Most of the processes that grew the metal burn the ligands of Ru, Rh or Ir, and none confirms the model's growth from a chloride, or of a silicide or an aluminide.", "The model also missed our pass mark on published processes for Co, Cu, Ni, Pt, W and four nitrides, with no silicide or aluminide among them. They were listed beforehand, but the model was then changed after runs on closely related cycles, and a few weren't calculated. In rev-vdW-DF2 it grew the metal in 13 of 15 that did (7 if every adsorbate crowds every other, and 4 in RPBE), though two of those were only a Cu precursor's own decomposition. The count stayed at 13 until more of nitrogen's steps were added, which made it 14, but that came after these results had been seen, so the gain is no test. It grew the metal in just 2 of 12 more that had been set aside as poorer tests. It grew a conducting nitride in 2 of 10 that did, and only from 450 °C. Of 28 that gave an oxide, another nitride or nothing, it wrongly grew the conductor in 11 (4 with that crowding), and nothing in 14. With O₂ or O₃ as the only co-reactant, all 12 processes of Co, Cu, Ni and W really gave oxides, but it gave the metal in 7. It was off by a mean 122 K (23% of the absolute temperature; +89 K with its sign) in 11 lowest reported temperatures of growth, most of all on the nitrides, against 79 K for guessing their median. In 11 temperatures of decomposition, many only bounds and none on Cu or Ni, it was off by 264 K (51%; +264 K), or 135 K (26%; +84 K) with graphite, against 66 K. Those figures count as 650 °C the 2 that didn't grow below that, and the 7 that didn't decompose (1 with graphite).", "Against the tabulated enthalpies of 26 whole reactions of 12 precursors (halides, carbonyls and RuO₄), for each molecule of precursor, the mean absolute error was 1.57 eV (47% of the mean size) in rev-vdW-DF2, 1.59 (47%) in r²SCAN+rVV10, 1.94 (57%) in optB88-vdW and 1.76 (52%) in RPBE. Every one was too far uphill in every method, so the methods' spread doesn't show this error. VASP repeated three of them in all but RPBE, and was a further 0.05 to 0.36 eV uphill (2% to 13% of the error). In rev-vdW-DF2, 93 differences between them of over 0.3 eV (5.1 on average) were 15% off, and 95% had the right sign. So rev-vdW-DF2 missed our pass mark (0.5 eV and 15%). For 3 that burn two precursors' ligands, the mean absolute error was 5.53 eV (8.9% of the mean size) in rev-vdW-DF2, 4.46 (7.1%) in r²SCAN+rVV10, 5.67 (9.1%) in optB88-vdW and 4.88 (7.8%) in RPBE. So rev-vdW-DF2 missed our pass mark (the same).", "Against 15 barriers of small molecules on Ru, Rh, Ir and NiAl, derived from measurements (three are those of functionals that match molecular beams, one of them RPBE), the mean absolute error was 0.41 eV (46% of the mean size) in rev-vdW-DF2, 0.50 (55%) in r²SCAN+rVV10, 0.35 (39%) in optB88-vdW and 0.16 (18%) in RPBE. On average rev-vdW-DF2 put the 7 from the gas 0.56 eV (77%) too low, the 5 splittings on the surface 0.29 eV (31%) too low and the 3 recombinations 0.28 eV (22%) too high. In rev-vdW-DF2, 29 differences between them of over 0.2 eV (0.87 on average) were 58% off, and 86% had the right sign. So rev-vdW-DF2 missed our pass mark (0.2 eV and 25%, with differences under 50% off and 85% right in sign). RPBE met it. Trends between faces are barely tested. No measured case had a halogen, a precursor or a large ligand, or was on Mo or a silicide.", "Against 9 binding energies of H, O and small molecules on Ru, Rh and Ir, derived from measurements, the mean absolute error was 0.33 eV (29% of the mean size) in rev-vdW-DF2, 0.49 (43%) in r²SCAN+rVV10, 0.33 (29%) in optB88-vdW and 0.29 (25%) in RPBE. In rev-vdW-DF2, all of them were too strong. RPBE's error is mostly that of NH₃ and two alkanes, which it binds too weakly or not at all. In rev-vdW-DF2, 7 differences between them of over 0.2 eV (0.61 on average) were 25% off, and 100% had the right sign. So rev-vdW-DF2 missed our pass mark (0.2 eV and 25%, with differences under 50% off and 85% right in sign). Trends between faces are barely tested. No measured case had a halogen, a precursor or a large ligand, or was on Mo or a compound."], "this_network": {"fragments": 25, "steps": {"with a saddle": 31, "with no saddle on their lowest proposed path": 1, "dropped, since a fragment of theirs falls apart by itself": 1}, "layers": 7}, "how_steps_are_given": "Each functional's list is the reaction energy and the barrier (electronic, in eV), and log10 of the rate constant per second at 200, 300 and 400 °C. All are for the bare face, and count from reactants that lie apart, so crowding changes them. A rate is the constant times each reactant's coverage, and a landing's is for one site at its dose's pressure. The bonds and the prefactor are rev-vdW-DF2's, and the prefactor goes with the electronic barrier at 300 °C. The lists of fastest steps rank only scissions, chosen transfers and desorption, and not additions or most other reverse steps, which may be faster.", "cycle": {"simulation": "rev-vdW-DF2's at 475 °C", "outcome": "self-limited growth", "its last cycle's balance for each Zr atom, to two figures, without traces but with side reactions, which an endless supply of gas can make huge": "ZrCl4(g) + 250 SiH2Cl2(g) → ZrSi2(s) + 250 SiCl2(g) + 250 H2(g) + 8 HCl(g)", "route": "One closed route along that cycle's net flows, for one unit of ZrSi2. Others run beside it, so its net reaction needn't be the balance.", "net": {"reaction": "ZrCl4(g) + 4 SiH2Cl2(g) → ZrSi2(s) + 2 SiCl2(g) + 8 HCl(g)", "electronic energy, and free energy at 200, 300 and 400 °C with each gas at 1 bar, in eV": {"rev-vdW-DF2": [9.03, 5.75, 5.12, 4.48], "r²SCAN+rVV10": [10.22, 6.95, 6.31, 5.68], "optB88-vdW": [9.74, 6.46, 5.82, 5.19], "RPBE": [9.14, 5.86, 5.23, 4.59]}, "agreement": "The functionals agree on the sign at 300 °C, where they differ by up to 1.19 eV, or 21% of its mean size."}, "doses": [{"dose": "ZrCl4", "sum": "ZrCl4(g) + 2 Si* → ZrSi2(s) + 4 Cl*", "steps": [{"step": "ZrCl4(g) → ZrCl4*", "rev-vdW-DF2": [-1.64, 0.0, 3.7, 3.7, 3.6], "r²SCAN+rVV10": [-1.64, 0.0, 3.7, 3.7, 3.6], "optB88-vdW": [-1.61, 0.0, 3.7, 3.7, 3.6], "RPBE": [0.02, 0.02, -1.9, -1.7, -1.4]}, {"step": "ZrCl4* → ZrCl3* + Cl*", "rev-vdW-DF2": [-0.67, 0.21, 11.1, 11.5, 11.8], "r²SCAN+rVV10": [-0.8, 0.05, 12.8, 12.9, 13.0], "optB88-vdW": [-0.62, 0.15, 11.8, 12.1, 12.3], "RPBE": [-0.74, 0.0, 13.0, 13.1, 13.1], "bonds_at_the_saddle": "Zr–Cl 3.19 Å", "log10_prefactor": 13.4}, {"step": "ZrCl3* → ZrCl2* + Cl*", "rev-vdW-DF2": [0.0, 0.9, 3.2, 4.9, 6.0], "r²SCAN+rVV10": [-0.05, 1.02, 1.9, 3.8, 5.1], "optB88-vdW": [0.07, 0.94, 2.7, 4.5, 5.7], "RPBE": [-0.04, 0.94, 2.7, 4.5, 5.7], "bonds_at_the_saddle": "Zr–Cl 3.36 Å", "log10_prefactor": 12.8}, {"step": "ZrCl2* → ZrCl* + Cl*", "rev-vdW-DF2": [0.06, 0.86, 3.7, 5.3, 6.4], "r²SCAN+rVV10": [0.02, 0.89, 3.4, 5.0, 6.2], "optB88-vdW": [0.09, 0.85, 3.8, 5.4, 6.5], "RPBE": [0.01, 0.6, 6.4, 7.5, 8.3], "bonds_at_the_saddle": "Zr–Cl 3.57 Å", "log10_prefactor": 12.8}, {"step": "ZrCl* → Zr* + Cl*", "rev-vdW-DF2": [0.65, 1.32, -1.9, 0.5, 2.3], "r²SCAN+rVV10": [0.66, 1.5, -3.7, -1.0, 1.0], "optB88-vdW": [0.72, 1.37, -2.4, 0.1, 1.9], "RPBE": [0.89, 1.64, -5.3, -2.2, -0.1], "bonds_at_the_saddle": "Zr–Cl 3.28 Å", "log10_prefactor": 12.2}, {"step": "Zr* → Zr(s)", "reaction_energy_eV": {"rev-vdW-DF2": 0.42, "r²SCAN+rVV10": 0.54, "optB88-vdW": 0.37, "RPBE": 0.44}}, {"step": "1/2 Zr(s) + Si* → 1/2 ZrSi2(s)", "times": "2", "reaction_energy_eV": {"rev-vdW-DF2": -0.78, "r²SCAN+rVV10": -0.8, "optB88-vdW": -0.73, "RPBE": -0.72}}]}, {"dose": "SiH2Cl2", "sum": "4 SiH2Cl2(g) + 4 Cl* → 2 SiCl2(g) + 8 HCl(g) + 2 Si*", "steps": [{"step": "SiH2Cl2(g) → SiH2Cl2*", "times": "4", "rev-vdW-DF2": [-0.47, 0.0, 4.9, 4.9, 4.8], "r²SCAN+rVV10": [-0.46, 0.0, 4.9, 4.9, 4.8], "optB88-vdW": [-0.5, 0.0, 4.9, 4.9, 4.8], "RPBE": [0.2, 0.2, -1.0, -0.4, 0.0]}, {"step": "SiH2Cl2* → SiHCl2* + H*", "times": "4", "rev-vdW-DF2": [-1.22, 0.1, 11.6, 11.8, 11.8], "r²SCAN+rVV10": [-1.39, 0.11, 11.5, 11.6, 11.7], "optB88-vdW": [-1.15, 0.14, 11.2, 11.4, 11.5], "RPBE": [-1.04, 0.16, 11.0, 11.3, 11.4], "bonds_at_the_saddle": "Si–H 1.63 Å", "log10_prefactor": 12.6}, {"step": "SiHCl2* → SiCl2* + H*", "times": "4", "rev-vdW-DF2": [-0.36, 0.43, 9.0, 9.7, 10.1], "r²SCAN+rVV10": [-0.45, 0.49, 8.3, 9.1, 9.7], "optB88-vdW": [-0.3, 0.53, 7.9, 8.8, 9.4], "RPBE": [-0.37, 0.58, 7.3, 8.3, 9.0], "bonds_at_the_saddle": "Si–H 2.02 Å", "log10_prefactor": 13.4}, {"step": "SiCl2* → SiCl* + Cl*", "times": "2", "rev-vdW-DF2": [-0.87, 0.21, 10.0, 10.4, 10.7], "r²SCAN+rVV10": [-0.89, 0.34, 8.7, 9.3, 9.8], "optB88-vdW": [-0.77, 0.26, 9.5, 10.0, 10.3], "RPBE": [-0.78, 0.3, 9.1, 9.6, 10.0], "bonds_at_the_saddle": "Si–Cl 2.30 Å", "log10_prefactor": 12.3}, {"step": "SiCl2* → SiCl2(g)", "times": "2", "rev-vdW-DF2": [2.33, 2.33, -7.0, -2.9, 0.0], "r²SCAN+rVV10": [2.73, 2.73, -11.3, -6.4, -3.0], "optB88-vdW": [2.27, 2.27, -6.4, -2.4, 0.4], "RPBE": [1.68, 1.68, -0.1, 2.8, 4.8], "log10_prefactor": 17.6}, {"step": "SiCl* → Cl* + Si*", "times": "2", "rev-vdW-DF2": [-0.39, 0.64, 5.8, 7.0, 7.8], "r²SCAN+rVV10": [-0.43, 0.83, 3.8, 5.3, 6.4], "optB88-vdW": [-0.43, 0.59, 6.3, 7.4, 8.2], "RPBE": [-0.15, 0.93, 2.7, 4.4, 5.6], "bonds_at_the_saddle": "Si–Cl 2.58 Å", "log10_prefactor": 12.6}, {"step": "Cl* + H* → HCl*", "times": "8", "rev-vdW-DF2": [2.0, 2.05, -7.4, -3.5, -0.8], "r²SCAN+rVV10": [2.19, 2.24, -9.5, -5.3, -2.3], "optB88-vdW": [1.99, 2.03, -7.3, -3.4, -0.7], "RPBE": [1.85, 1.85, -5.8, -2.2, 0.3], "bonds_at_the_saddle": "Cl–H 1.30 Å", "log10_prefactor": 14.5}, {"step": "HCl* → HCl(g)", "times": "8", "rev-vdW-DF2": [0.23, 0.23, 12.6, 12.9, 13.1], "r²SCAN+rVV10": [0.24, 0.24, 12.5, 12.8, 13.0], "optB88-vdW": [0.25, 0.25, 12.5, 12.8, 13.0], "RPBE": [-0.18, 0.0, 13.0, 13.1, 13.1], "log10_prefactor": 15.0}]}]}, "competing_reactions": {"fastest_steps_of_each_reactant_and_ligand": {"ZrCl4*": [{"step": "ZrCl4* → ZrCl3* + Cl*", "values": "as above"}, {"step": "ZrCl4* + Si* → ZrCl3* + SiCl*", "rev-vdW-DF2": [-0.28, 0.65, 5.7, 6.9, 7.8], "r²SCAN+rVV10": [-0.37, 0.71, 5.1, 6.4, 7.3], "optB88-vdW": [-0.19, 0.7, 5.2, 6.5, 7.4], "RPBE": [-0.59, 0.57, 6.5, 7.6, 8.3], "bonds_at_the_saddle": "Zr–Cl 2.66 Å, Cl–Si 2.55 Å", "log10_prefactor": 12.6}, {"step": "ZrCl4* → ZrCl4(g)", "rev-vdW-DF2": [1.64, 1.64, 0.9, 3.8, 5.8], "r²SCAN+rVV10": [1.64, 1.64, 1.0, 3.8, 5.8], "optB88-vdW": [1.61, 1.61, 1.2, 4.0, 6.0], "RPBE": [-0.02, 0.0, 13.0, 13.1, 13.1], "log10_prefactor": 18.2}], "SiH2Cl2*": [{"step": "SiH2Cl2* → SiH2Cl2(g)", "rev-vdW-DF2": [0.47, 0.47, 11.8, 12.5, 12.9], "r²SCAN+rVV10": [0.46, 0.46, 11.8, 12.5, 13.0], "optB88-vdW": [0.5, 0.5, 11.4, 12.1, 12.7], "RPBE": [-0.2, 0.0, 13.0, 13.1, 13.1], "log10_prefactor": 16.6}, {"step": "SiH2Cl2* → SiHCl2* + H*", "values": "as above"}, {"step": "SiH2Cl2* → SiH2Cl* + Cl*", "note": "Its top is the highest of several saddles.", "rev-vdW-DF2": [-1.54, 0.2, 10.3, 10.6, 10.9], "r²SCAN+rVV10": [-1.68, 0.22, 10.1, 10.5, 10.7], "optB88-vdW": [-1.47, 0.24, 9.9, 10.3, 10.6], "RPBE": [-1.26, 0.29, 9.4, 9.9, 10.2], "bonds_at_the_saddle": "Si–Cl 2.07 Å", "log10_prefactor": 12.4}]}, "the_precursor_alone": {"about": "One dose and purge of the precursor on the clean face at 400 °C, in rev-vdW-DF2's simulation.", "gases_given_off_less_taken_up_per_nm2": {"ZrCl4(g)": -0.57}, "left_on_each_nm2": {"Si*": 4.4, "Cl*": 2.3}, "one_of_its_routes": "ZrSi2(s) + ZrCl4(g) → 2 ZrSi(s) + 4 Cl*", "steps": [{"step": "ZrCl4(g) → ZrCl4*", "values": "as above"}, {"step": "ZrCl4* → ZrCl3* + Cl*", "values": "as above"}, {"step": "ZrCl3* → ZrCl2* + Cl*", "values": "as above"}, {"step": "ZrCl2* → ZrCl* + Cl*", "values": "as above"}, {"step": "ZrCl* → Zr* + Cl*", "values": "as above"}, {"step": "Zr* → Zr(s)", "values": "as above"}, {"step": "ZrSi2(s) → ZrSi(s) + Si*", "times": "2", "reaction_energy_eV": {"rev-vdW-DF2": -0.1, "r²SCAN+rVV10": -0.19, "optB88-vdW": -0.13, "RPBE": -0.17}}, {"step": "1/2 Zr(s) + Si* → 1/2 ZrSi2(s)", "times": "2", "values": "as above"}]}, "by_thermodynamics": {"about": "Each reactant's most favourable overall reaction by itself or with the film, whatever its rate, among the calculated solids and this network's gases, by rev-vdW-DF2's free energy at 300 °C.", "ZrCl4": "none", "SiH2Cl2": {"reaction": "1/2 ZrSi2(s) + SiH2Cl2(g) → 2 Si(s) + 1/2 ZrCl4(g) + H2(g)", "electronic energy, and free energy at 200, 300 and 400 °C with each gas at 1 bar, in eV": {"rev-vdW-DF2": [-0.41, -0.66, -0.7, -0.75], "r²SCAN+rVV10": [-0.39, -0.64, -0.68, -0.73], "optB88-vdW": [-0.57, -0.82, -0.86, -0.91], "RPBE": [-0.38, -0.63, -0.67, -0.72]}, "agreement": "The functionals agree on the sign at 300 °C, where they differ by up to 0.19 eV, or 26% of its mean size."}}, "decomposition_in_the_gas": {"method": "Single points in Gaussian bases in our DFT code, on PBE0-D3(BJ) structures, for the single steps that a search with the learned potential OrbMol-v2 found likeliest. Saddles have transition-state theory's rates, and bonds that break without one a ceiling, from rejoining at every collision. The rates are for 10 Pa of the vapour in 100 Pa of N2, and are forward ones alone, so less is lost where the products rejoin. Surfaces, chains and routes of several steps aren't counted, and can be far faster. Against 5 measured rates of silanes' and aluminium alkyls' eliminations at high pressure, the rates were off by a mean factor of 18.1 in ωB97M-V, 19.8 in PBE0-D3(BJ) and 86.0 in r²SCAN-D4. As free-energy barriers, in ωB97M-V, 8 differences between them of over 0.2 eV (0.68 on average) were 29% off, and 100% had the right sign. So ωB97M-V missed our pass mark (tenfold, with differences under 50% off and 85% right in sign). No transition metal's rate was checked, nor the slowing at low pressure. These rates aren't in the simulation.", "ZrCl4": {"fastest_at_400_°C": "ZrCl4 → ZrCl3 + Cl", "log10 of a ceiling on the calculated channels' forward rate per second at 200, 300 and 400 °C": {"ωB97M-V": [-35.0, -26.0, -19.9], "PBE0-D3(BJ)": [-35.0, -26.1, -19.9], "r²SCAN-D4": [-35.9, -26.8, -20.5], "ωB97M(2)": [-35.0, -26.0, -19.9], "CCSD(T)": [-34.6, -25.7, -19.7]}}, "SiH2Cl2": {"fastest_at_400_°C": "SiH2Cl2 → SiHCl + HCl", "log10 of the calculated channels' forward rate per second at 200, 300 and 400 °C": {"ωB97M-V": [-18.9, -13.3, -9.4], "PBE0-D3(BJ)": [-17.4, -12.1, -8.4], "r²SCAN-D4": [-18.2, -12.7, -8.9], "ωB97M(2)": [-19.7, -14.0, -10.0], "CCSD(T)": [-19.3, -13.6, -9.7]}}}}, "simulated_growth": {"about": "Simulated every 25 °C. Growth is the metal's atoms a nm² in the last cycle, and counts from 0.15. It's unlimited, as in chemical vapour deposition, if it's over 30 or if a dose of the precursor by itself still deposits over a quarter as much after 200 to 1,900 s of it, on the shared steps, which lack any traps or routes that this cycle's add. That deposit may then still be changing, by tenfold or more. What one reactant deposits otherwise is named at about that share, and etching is a net loss of the metal. Such rates assume an endless supply of gas. Self-limited growth needn't be saturated, since the cycle may clear the residues that stop a reactant by itself. A window is where growth is self-limited, the metal's share of the deposit is within 9 at.% of the film's, the precursor doesn't go on depositing with its residues, and no foreign solid is named. One is named only if it's favoured at the end of every dose (in unlimited growth, of the precursor's), among the elements and the incomplete set of compounds, nearly all binary, that were calculated. The face also has to hold over one atom a nm² of each of its foreign elements, even if only in whole ligands, so a solid may be favoured within a window too. Of several, the one that gains most for each of its atoms is named, though another may be more stable. All four functionals put every checked deposition from a halide, a carbonyl or RuO4 too far uphill, by about half of its enthalpy's mean size, so a lack of growth, or etching, may be false even where they agree.", "doubt": "Near or below the simulated amounts of Cl*, DFT's layers rebuild the face or react, so their saturation is unsure, and a real face may go on reacting.", "rev-vdW-DF2": {"outcomes": {"50 to 200 °C": "no growth of ZrSi2, with solid ZrCl3 favoured", "225 to 450 °C": "no growth of ZrSi2", "475 to 625 °C": "self-limited growth", "650 °C": "self-limited growth; a dose converts or removes nearly all of the main solid within reach, so the amounts may depend on that assumed depth"}, "°C": [100, 150, 200, 250, 300, 350, 400], "Zr in a cycle": [0, 0, 0, 0, 0, 0.011, 0.043], "Si in a cycle": [0, 0, 0, 0, 0, 0.022, 0.086], "Zr from the precursor alone": [0, 0, 0, 0.028, 0, 0, 0], "at_400_°C_where_the_cycles_give_no_growth": {"left_on_each_nm2": {"Si*": 6.8, "Cl*": 3.3}, "most_limiting_step": "SiH2Cl2* → SiHCl2* + H*, in the dose and purge of SiH2Cl2. Its barrier on the bare face is 0.10 eV. Made ten times faster both ways, it raises the growth a few cycles later from 0.043 to 0.072, the most of 15 tried that pile up no residue. Over the last 20 of 200 more cycles the mean growth is 0.1 with that haste, and 0.043 without."}}, "r²SCAN+rVV10": {"outcomes": {"50 to 250 °C": "no growth of ZrSi2, with solid ZrCl3 favoured", "275 to 500 °C": "no growth of ZrSi2", "525 to 650 °C": "self-limited growth"}, "°C": [100, 150, 200, 250, 300, 350, 400], "Zr in a cycle": [0, 0, 0, 0, 0, 0, 0], "Si in a cycle": [0, 0, 0, 0, 0, 0, 0], "Zr from the precursor alone": [0, 0, 0, 0, 0.025, 0, 0], "at_400_°C_where_the_cycles_give_no_growth": {"left_on_each_nm2": {"Si*": 13, "Cl*": 3.3}, "most_limiting_step": "SiCl2* → SiCl2(g), in the dose and purge of SiH2Cl2. Its barrier on the bare face is 2.73 eV. Made ten times faster both ways, it raises the growth a few cycles later from 5.4e-05 to 0.0091, the most of 19 tried that pile up no residue. Over the last 20 of 200 more cycles the mean growth is 0.0083 with that haste, and 0.0005 without."}}, "optB88-vdW": {"outcomes": {"50 to 250 °C": "no growth of ZrSi2, with solid ZrCl3 favoured", "275 to 475 °C": "no growth of ZrSi2", "500 to 625 °C": "self-limited growth", "650 °C": "self-limited growth; a dose converts or removes nearly all of the main solid within reach, so the amounts may depend on that assumed depth"}, "°C": [100, 150, 200, 250, 300, 350, 400], "Zr in a cycle": [0, 0, 0, 0, 0, 0, 0.024], "Si in a cycle": [0, 0, 0, 0, 0, 0.0095, 0.048], "Zr from the precursor alone": [0, 0, 0, 0.025, 0.02, 0, 0], "at_400_°C_where_the_cycles_give_no_growth": {"left_on_each_nm2": {"Si*": 6.9, "Cl*": 3.3}, "most_limiting_step": "SiH2Cl2* → SiHCl2* + H*, in the dose and purge of SiH2Cl2. Its barrier on the bare face is 0.14 eV. Made ten times faster both ways, it raises the growth a few cycles later from 0.024 to 0.043, the most of 13 tried that pile up no residue. Over the last 20 of 200 more cycles the mean growth is 0.068 with that haste, and 0.024 without."}}, "RPBE": {"outcomes": {"50 to 625 °C": "no growth of ZrSi2", "650 °C": "etching"}, "°C": [100, 150, 200, 250, 300, 350, 400], "Zr in a cycle": [0, 0, 0, 0, 0, 0, 0], "Si in a cycle": [0, 0, 0, 0.0053, 0, 0.0064, 0.0082], "Zr from the precursor alone": [0, 0, 0, 0, 0, 0, 0], "at_400_°C_where_the_cycles_give_no_growth": {"left_on_each_nm2": {"Si*": 6.6, "Cl*": 0.2}, "most_limiting_step": "None was confirmed. Making SiCl2* → SiCl2(g) ten times faster both ways raises the growth a few cycles later from -0.0047 to 0.025, the most of 15 tried that pile up no residue, but that gain fades. Over the last 20 of 200 more cycles the mean growth is -0.0005 with that haste, and -0.00075 without. No other step was followed so long."}}, "rev-vdW-DF2, if every adsorbate crowds every other": {"50 to 625 °C": "no growth of ZrSi2", "650 °C": "no growth of ZrSi2; a dose converts or removes nearly all of the main solid within reach, so the amounts may depend on that assumed depth"}, "rev-vdW-DF2, if a metal atom can join or leave the film with one halogen, as at a kink": {"50 to 200 °C": "no growth of ZrSi2, with solid ZrCl3 favoured", "225 to 550 °C": "no growth of ZrSi2", "575 to 625 °C": "self-limited growth", "650 °C": "self-limited growth; a dose converts or removes nearly all of the main solid within reach, so the amounts may depend on that assumed depth"}}, "one_simulated_cycle": {"about": "Cycle 6 of rev-vdW-DF2's simulation at 475 °C, on each nm². Only the largest amounts are given.", "doses": [{"dose": "ZrCl4", "gases_given_off_less_taken_up": {"SiCl2(g)": 0.73, "ZrCl4(g)": -0.27}, "left_after_its_purge": {"Si*": 6.6, "Cl*": 2.9}, "change_in_solids": {"ZrSi2(s)": 0.26}}, {"dose": "SiH2Cl2", "gases_given_off_less_taken_up": {"SiH2Cl2(g)": -54, "H2(g)": 53, "SiCl2(g)": 52, "HCl(g)": 1.7, "ZrCl4(g)": 0.06}, "left_after_its_purge": {"Si*": 7.9, "Cl*": 3.2}, "change_in_solids": {"ZrSi2(s)": -0.05}}]}, "simulated_window_up_to_400_°C": {"rev-vdW-DF2": "none", "r²SCAN+rVV10": "none", "optB88-vdW": "none", "RPBE": "none", "agreement": "No functional has one.", "rev-vdW-DF2, if every adsorbate crowds every other": "none", "rev-vdW-DF2, if a metal atom can join or leave the film with one halogen, as at a kink": "none"}}